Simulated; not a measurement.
{"material": "amorphous Ta₀.₈Sc₀.₂O₂.₃ on 4H-SiC", "family": "amorphous insulators on GaN and silicon carbide", "design": {"channel": "4H-SiC", "host": "Ta", "guest": "Sc", "share": 0.2, "nitrogen": 0}, "what": "one periodic stack of amorphous Ta₀.₈Sc₀.₂O₂.₃ and 4H-SiC(0001), with two interfaces", "formula": "Sc6Ta24C120H24O81Si120", "method": "Quenched from the melt with the learned potential PET-MAD, and partly relaxed in r²SCAN with the channel's inner planes held. The barriers use this stack's line-up, HSE06 edges for the channel, and dielectric-dependent PBE0 edges for the vibrating glass. The channel is two mirrored halves, whose backs are capped with hydrogen and face each other across a gap.", "check_against_measurements": {"summary": "Barriers for holes were compared with 18 photoemission values from three groups, mostly of simple oxides on GaN. A change of insulator within one group's values was 0.63 eV off, against 1.03 eV for predicting no change, but among the metal oxides alone it was hardly better than predicting no change. Barriers for electrons failed the same check (1.6 eV off, no better than no change), and oxynitrides, the interface's own dipole and the other properties are unchecked.", "properties": {"barrier for holes": {"bar": "missed, with an error in a change of 0.63 eV, where 0.5 was allowed and predicting no change gives 1.03", "least_change_taken_as_resolved": "0.65 eV"}}, "failed": {"barrier for electrons": "an error in a change of 1.63 eV, against a bar of 0.50 and 1.60 for predicting no change"}}, "known_limit": "Against 12 measured cases on GaN and SiC, ten of this method's conduction edges were within about 0.8 eV, as often high as low. MgO's was about 3 eV too low, and that of an oxide of Al and Ti 1.5 eV too high. So a change in the barrier for electrons between insulators was no better than predicting none.", "caveats": ["By our own rule, a cell is partly crystallised if its cations' strongest Bragg peak is over half a perfect crystal's. Glassy ones have 0.15 to 0.4 of it, and some lie between.", "The hybrid's gaps of these glasses can miss those of real films by about 2 eV either way. Silica's is 9.9 eV against a measured 8.9 (Afanas'ev and Stesmans, 2000), and MgO's barriers on GaN are 2.3 eV for holes and 0.1 for electrons, against a measured 1.2 and 2.8 (Supardan and colleagues, 2019)."], "quench_ps": 13.8, "partly_crystallised": false, "strongest_bragg_peak_of_the_cations": 0.326, "barriers_ev": {"electrons": 0.72, "holes": 1.859}, "r2scan_gap_at_one_k_point_ev": 2.603, "largest_force_left_ev_angstrom": 0.272, "structure_from_learned_potential": {"lattice_angstrom": [[9.228, 5.328, 0.0], [-9.228, 5.328, 0.0], [0.0, 0.0, 46.068]], "sites_fractional": [["Si", 0.0013, 0.5043, 0.5951], ["Si", 0.1671, 0.8359, 0.594], ["Si", 0.9987, 0.0058, 0.5948], ["Si", 0.1716, 0.34, 0.5969], ["Si", 0.3296, 0.6673, 0.5953], ["Si", 0.3321, 0.1683, 0.5938], ["Si", 0.4987, 0.5038, 0.5955], ["Si", 0.6663, 0.8329, 0.5944], ["Si", 0.4995, 0.0049, 0.5946], ["Si", 0.6681, 0.3359, 0.5951], ["Si", 0.8321, 0.6661, 0.5952], ["Si", 0.8308, 0.1667, 0.5946], ["C", 0.166, 0.6692, 0.5807], ["C", 0.333, 0.0018, 0.5804], ["C", 0.1663, 0.1708, 0.5817], ["C", 0.3337, 0.5039, 0.581], ["C", 0.499, 0.8353, 0.5825], ["C", 0.5008, 0.3363, 0.5821], ["C", 0.6665, 0.6675, 0.5813], ["C", 0.8312, 0.0012, 0.5807], ["C", 0.6665, 0.1692, 0.581], ["C", 0.8336, 0.5009, 0.5811], ["C", 0.9991, 0.8366, 0.5822], ["C", 0.0005, 0.3348, 0.5829], ["Si", 0.1665, 0.6668, 0.5401], ["Si", 0.3333, 0.0001, 0.5398], ["Si", 0.1665, 0.1677, 0.5405], ["Si", 0.3332, 0.5006, 0.5404], ["Si", 0.4996, 0.8334, 0.5407], ["Si", 0.5003, 0.3341, 0.5406], ["Si", 0.6665, 0.6666, 0.5403], ["Si", 0.8329, 0.0002, 0.54], ["Si", 0.6667, 0.1672, 0.5401], ["Si", 0.8333, 0.5, 0.5403], ["Si", 0.9996, 0.8338, 0.5406], ["Si", 0.0004, 0.3336, 0.541], ["C", 0.1667, 0.5, 0.5267], ["C", 0.3333, 0.8333, 0.5267], ["C", 0.1667, 1.0, 0.5267], ["C", 0.3333, 0.3333, 0.5267], ["C", 0.5, 0.6667, 0.5267], ["C", 0.5, 0.1667, 0.5267], ["C", 0.6667, 0.5, 0.5267], ["C", 0.8333, 0.8333, 0.5267], ["C", 0.6667, 1.0, 0.5267], ["C", 0.8333, 0.3333, 0.5267], ["C", 0.0, 0.6667, 0.5267], ["C", 0.0, 0.1667, 0.5267], ["Si", 0.1667, 0.5, 0.4856], ["Si", 0.3333, 0.8333, 0.4856], ["Si", 0.1667, 1.0, 0.4856], ["Si", 0.3333, 0.3333, 0.4856], ["Si", 0.5, 0.6667, 0.4856], ["Si", 0.5, 0.1667, 0.4856], ["Si", 0.6667, 0.5, 0.4856], ["Si", 0.8333, 0.8333, 0.4856], ["Si", 0.6667, 1.0, 0.4856], ["Si", 0.8333, 0.3333, 0.4856], ["Si", 0.0, 0.6667, 0.4856], ["Si", 0.0, 0.1667, 0.4856], ["C", 0.1667, 0.6667, 0.4719], ["C", 0.3333, 0.0, 0.4719], ["C", 0.1667, 0.1667, 0.4719], ["C", 0.3333, 0.5, 0.4719], ["C", 0.5, 0.8333, 0.4719], ["C", 0.5, 0.3333, 0.4719], ["C", 0.6667, 0.6667, 0.4719], ["C", 0.8333, 0.0, 0.4719], ["C", 0.6667, 0.1667, 0.4719], ["C", 0.8333, 0.5, 0.4719], ["C", 0.0, 0.8333, 0.4719], ["C", 0.0, 0.3333, 0.4719], ["Si", 0.1667, 0.6667, 0.4309], ["Si", 0.3333, 0.0, 0.4309], ["Si", 0.1667, 0.1667, 0.4309], ["Si", 0.3333, 0.5, 0.4309], ["Si", 0.5, 0.8333, 0.4309], ["Si", 0.5, 0.3333, 0.4309], ["Si", 0.6667, 0.6667, 0.4309], ["Si", 0.8333, 0.0, 0.4309], ["Si", 0.6667, 0.1667, 0.4309], ["Si", 0.8333, 0.5, 0.4309], ["Si", 0.0, 0.8333, 0.4309], ["Si", 0.0, 0.3333, 0.4309], ["C", 1.0, 0.5, 0.4174], ["C", 0.1667, 0.8333, 0.4174], ["C", 0.0, 0.0, 0.4174], ["C", 0.1667, 0.3333, 0.4174], ["C", 0.3333, 0.6667, 0.4174], ["C", 0.3333, 0.1667, 0.4174], ["C", 0.5, 0.5, 0.4174], ["C", 0.6667, 0.8333, 0.4174], ["C", 0.5, 1.0, 0.4174], ["C", 0.6667, 0.3333, 0.4174], ["C", 0.8333, 0.6667, 0.4174], ["C", 0.8333, 0.1667, 0.4174], ["Si", 1.0, 0.5, 0.3762], ["Si", 0.1667, 0.8333, 0.3762], ["Si", 0.0, 0.0, 0.3762], ["Si", 0.1667, 0.3333, 0.3762], ["Si", 0.3333, 0.6667, 0.3762], ["Si", 0.3333, 0.1667, 0.3762], ["Si", 0.5, 0.5, 0.3762], ["Si", 0.6667, 0.8333, 0.3762], ["Si", 0.5, 1.0, 0.3762], ["Si", 0.6667, 0.3333, 0.3762], ["Si", 0.8333, 0.6667, 0.3762], ["Si", 0.8333, 0.1667, 0.3762], ["C", 0.1667, 0.6667, 0.3626], ["C", 0.3333, 0.0, 0.3626], ["C", 0.1667, 0.1667, 0.3626], ["C", 0.3333, 0.5, 0.3626], ["C", 0.5, 0.8333, 0.3626], ["C", 0.5, 0.3333, 0.3626], ["C", 0.6667, 0.6667, 0.3626], ["C", 0.8333, 0.0, 0.3626], ["C", 0.6667, 0.1667, 0.3626], ["C", 0.8333, 0.5, 0.3626], ["C", 0.0, 0.8333, 0.3626], ["C", 0.0, 0.3333, 0.3626], ["H", 0.1667, 0.6667, 0.3393], ["H", 0.3333, 0.0, 0.3393], ["H", 0.1667, 0.1667, 0.3393], ["H", 0.3333, 0.5, 0.3393], ["H", 0.5, 0.8333, 0.3393], ["H", 0.5, 0.3333, 0.3393], ["H", 0.6667, 0.6667, 0.3393], ["H", 0.8333, 0.0, 0.3393], ["H", 0.6667, 0.1667, 0.3393], ["H", 0.8333, 0.5, 0.3393], ["H", 0.0, 0.8333, 0.3393], ["H", 0.0, 0.3333, 0.3393], ["Si", 0.9956, 0.4948, 0.9993], ["Si", 0.1697, 0.8372, 0.0017], ["Si", 0.9948, 0.9946, 0.9985], ["Si", 0.1616, 0.3329, 0.9986], ["Si", 0.3318, 0.6682, 0.9992], ["Si", 0.3348, 0.1699, 1.0], ["Si", 0.4977, 0.5009, 0.0008], ["Si", 0.6623, 0.8322, 0.9999], ["Si", 0.4977, 0.0015, 0.0003], ["Si", 0.6639, 0.3383, 0.9996], ["Si", 0.8401, 0.6685, 0.9997], ["Si", 0.8302, 0.1658, 0.0012], ["C", 0.1636, 0.6652, 0.0127], ["C", 0.3342, 0.0039, 0.0145], ["C", 0.1636, 0.1656, 0.0115], ["C", 0.3296, 0.4993, 0.013], ["C", 0.4979, 0.8344, 0.0137], ["C", 0.4981, 0.3355, 0.0142], ["C", 0.6684, 0.6671, 0.0126], ["C", 0.8308, 0.9985, 0.0132], ["C", 0.6648, 0.1697, 0.0129], ["C", 0.8325, 0.4997, 0.0134], ["C", 0.0014, 0.8351, 0.0143], ["C", 0.9979, 0.3314, 0.0142], ["Si", 0.1659, 0.666, 0.0543], ["Si", 0.3336, 0.0009, 0.0551], ["Si", 0.1659, 0.1664, 0.0538], ["Si", 0.3322, 0.4995, 0.0543], ["Si", 0.4996, 0.8335, 0.0546], ["Si", 0.4997, 0.3337, 0.0549], ["Si", 0.6673, 0.6667, 0.0543], ["Si", 0.8331, 0.9996, 0.0545], ["Si", 0.6663, 0.1675, 0.0545], ["Si", 0.8332, 0.4999, 0.0545], ["Si", 0.0001, 0.8338, 0.0548], ["Si", 1.0, 0.3331, 0.0548], ["C", 0.1667, 0.5, 0.0682], ["C", 0.3333, 0.8333, 0.0682], ["C", 0.1667, 1.0, 0.0682], ["C", 0.3333, 0.3333, 0.0682], ["C", 0.5, 0.6667, 0.0682], ["C", 0.5, 0.1667, 0.0682], ["C", 0.6667, 0.5, 0.0682], ["C", 0.8333, 0.8333, 0.0682], ["C", 0.6667, 1.0, 0.0682], ["C", 0.8333, 0.3333, 0.0682], ["C", 0.0, 0.6667, 0.0682], ["C", 0.0, 0.1667, 0.0682], ["Si", 0.1667, 0.5, 0.1093], ["Si", 0.3333, 0.8333, 0.1093], ["Si", 0.1667, 1.0, 0.1093], ["Si", 0.3333, 0.3333, 0.1093], ["Si", 0.5, 0.6667, 0.1093], ["Si", 0.5, 0.1667, 0.1093], ["Si", 0.6667, 0.5, 0.1093], ["Si", 0.8333, 0.8333, 0.1093], ["Si", 0.6667, 1.0, 0.1093], ["Si", 0.8333, 0.3333, 0.1093], ["Si", 0.0, 0.6667, 0.1093], ["Si", 0.0, 0.1667, 0.1093], ["C", 0.1667, 0.6667, 0.123], ["C", 0.3333, 0.0, 0.123], ["C", 0.1667, 0.1667, 0.123], ["C", 0.3333, 0.5, 0.123], ["C", 0.5, 0.8333, 0.123], ["C", 0.5, 0.3333, 0.123], ["C", 0.6667, 0.6667, 0.123], ["C", 0.8333, 0.0, 0.123], ["C", 0.6667, 0.1667, 0.123], ["C", 0.8333, 0.5, 0.123], ["C", 0.0, 0.8333, 0.123], ["C", 0.0, 0.3333, 0.123], ["Si", 0.1667, 0.6667, 0.164], ["Si", 0.3333, 0.0, 0.164], ["Si", 0.1667, 0.1667, 0.164], ["Si", 0.3333, 0.5, 0.164], ["Si", 0.5, 0.8333, 0.164], ["Si", 0.5, 0.3333, 0.164], ["Si", 0.6667, 0.6667, 0.164], ["Si", 0.8333, 0.0, 0.164], ["Si", 0.6667, 0.1667, 0.164], ["Si", 0.8333, 0.5, 0.164], ["Si", 0.0, 0.8333, 0.164], ["Si", 0.0, 0.3333, 0.164], ["C", 1.0, 0.5, 0.1775], ["C", 0.1667, 0.8333, 0.1775], ["C", 0.0, 0.0, 0.1775], ["C", 0.1667, 0.3333, 0.1775], ["C", 0.3333, 0.6667, 0.1775], ["C", 0.3333, 0.1667, 0.1775], ["C", 0.5, 0.5, 0.1775], ["C", 0.6667, 0.8333, 0.1775], ["C", 0.5, 1.0, 0.1775], ["C", 0.6667, 0.3333, 0.1775], ["C", 0.8333, 0.6667, 0.1775], ["C", 0.8333, 0.1667, 0.1775], ["Si", 1.0, 0.5, 0.2186], ["Si", 0.1667, 0.8333, 0.2186], ["Si", 0.0, 0.0, 0.2186], ["Si", 0.1667, 0.3333, 0.2186], ["Si", 0.3333, 0.6667, 0.2186], ["Si", 0.3333, 0.1667, 0.2186], ["Si", 0.5, 0.5, 0.2186], ["Si", 0.6667, 0.8333, 0.2186], ["Si", 0.5, 1.0, 0.2186], ["Si", 0.6667, 0.3333, 0.2186], ["Si", 0.8333, 0.6667, 0.2186], ["Si", 0.8333, 0.1667, 0.2186], ["C", 0.1667, 0.6667, 0.2323], ["C", 0.3333, 0.0, 0.2323], ["C", 0.1667, 0.1667, 0.2323], ["C", 0.3333, 0.5, 0.2323], ["C", 0.5, 0.8333, 0.2323], ["C", 0.5, 0.3333, 0.2323], ["C", 0.6667, 0.6667, 0.2323], ["C", 0.8333, 0.0, 0.2323], ["C", 0.6667, 0.1667, 0.2323], ["C", 0.8333, 0.5, 0.2323], ["C", 0.0, 0.8333, 0.2323], ["C", 0.0, 0.3333, 0.2323], ["H", 0.1667, 0.6667, 0.2555], ["H", 0.3333, 0.0, 0.2555], ["H", 0.1667, 0.1667, 0.2555], ["H", 0.3333, 0.5, 0.2555], ["H", 0.5, 0.8333, 0.2555], ["H", 0.5, 0.3333, 0.2555], ["H", 0.6667, 0.6667, 0.2555], ["H", 0.8333, 0.0, 0.2555], ["H", 0.6667, 0.1667, 0.2555], ["H", 0.8333, 0.5, 0.2555], ["H", 0.0, 0.8333, 0.2555], ["H", 0.0, 0.3333, 0.2555], ["O", 0.139, 0.3291, 0.9624], ["O", 0.5424, 0.6198, 0.8623], ["O", 0.6805, 0.3341, 0.6311], ["O", 0.4857, 0.1099, 0.6805], ["Ta", 0.3623, 0.0272, 0.9365], ["O", 0.4916, 0.5084, 0.6306], ["O", 0.7968, 0.3384, 0.7974], ["O", 0.078, 0.5172, 0.799], ["Ta", 0.5213, 0.3698, 0.936], ["Ta", 0.161, 0.6474, 0.6603], ["Ta", 0.0248, 0.809, 0.9369], ["O", 0.6544, 0.5253, 0.9145], ["O", 0.7361, 0.3769, 0.7477], ["Sc", 0.3302, 0.953, 0.7182], ["Ta", 0.6063, 0.2049, 0.7702], ["O", 0.9389, 0.3288, 0.8454], ["O", 0.4564, 0.1046, 0.7446], ["O", 0.2028, 0.0216, 0.6855], ["O", 0.9327, 0.1455, 0.9166], ["O", 0.8892, 0.8256, 0.9122], ["O", 0.9975, 0.6391, 0.6788], ["O", 0.71, 0.0945, 0.7583], ["O", 0.1799, 0.9889, 0.922], ["O", 0.1913, 0.5162, 0.6814], ["Ta", 0.3668, 0.4447, 0.8721], ["O", 0.3118, 0.6023, 0.9026], ["O", 0.5716, 0.0917, 0.8063], ["O", 0.0862, 0.6099, 0.8584], ["O", 0.0108, 0.5226, 0.6305], ["O", 0.1849, 0.8588, 0.9661], ["O", 0.6489, 0.3554, 0.9643], ["O", 0.9404, 0.8617, 0.8073], ["Ta", 0.9965, 0.9594, 0.8423], ["O", 0.8798, 0.9093, 0.6855], ["O", 0.3792, 0.8022, 0.7296], ["O", 0.7126, 0.0398, 0.6783], ["O", 0.8107, 0.1476, 0.6306], ["O", 0.492, 0.4994, 0.9646], ["O", 0.6357, 0.7758, 0.9103], ["Ta", 0.6642, 0.1691, 0.6602], ["O", 0.0655, 0.2093, 0.7114], ["O", 0.9411, 0.6648, 0.7702], ["Ta", 0.7744, 0.9721, 0.7724], ["Ta", 0.8879, 0.4433, 0.8705], ["O", 0.1392, 0.9094, 0.7368], ["O", 0.3502, 0.7932, 0.8551], ["O", 0.8056, 0.8539, 0.8597], ["O", 0.3431, 0.3514, 0.6837], ["O", 0.3957, 0.3102, 0.8519], ["O", 0.3117, 0.661, 0.6308], ["O", 0.8779, 0.6799, 0.9647], ["O", 0.0681, 0.2919, 0.7681], ["O", 0.1105, 0.9054, 0.8587], ["O", 0.7885, 0.3364, 0.679], ["Ta", 0.9755, 0.305, 0.9398], ["O", 0.1176, 0.1593, 0.8339], ["O", 0.0751, 0.6971, 0.9136], ["O", 0.6914, 0.5418, 0.6849], ["Ta", 0.2139, 0.6857, 0.82], ["O", 0.9822, 0.0171, 0.6302], ["Sc", 0.0406, 0.0124, 0.7138], ["Ta", 0.7323, 0.6925, 0.8858], ["O", 0.8292, 0.162, 0.9649], ["O", 0.2934, 0.3776, 0.7995], ["O", 0.0258, 0.4779, 0.7358], ["O", 0.6611, 0.0047, 0.8532], ["O", 0.3733, 0.3964, 0.9126], ["O", 0.2238, 0.446, 0.8516], ["Ta", 0.3331, 0.2435, 0.8114], ["O", 0.8259, 0.6503, 0.6301], ["O", 0.6495, 0.8161, 0.7429], ["O", 0.8228, 0.5886, 0.8704], ["O", 0.6772, 0.8338, 0.6305], ["O", 0.9443, 0.9656, 0.7563], ["Ta", 0.4718, 0.6999, 0.7246], ["O", 0.34, 0.6709, 0.9643], ["O", 0.7036, 0.2963, 0.859], ["O", 0.4808, 0.6633, 0.6855], ["Sc", 0.8095, 0.9467, 0.9342], ["O", 0.4866, 0.1983, 0.916], ["Ta", 0.3105, 0.01, 0.656], ["O", 0.652, 0.8262, 0.9644], ["Ta", 0.3507, 0.4826, 0.6608], ["O", 0.9303, 0.397, 0.907], ["O", 0.3661, 0.8874, 0.9112], ["O", 0.2129, 0.0692, 0.7897], ["Sc", 0.0769, 0.3146, 0.8136], ["O", 0.5036, 0.2893, 0.7916], ["Ta", 0.8075, 0.5207, 0.6622], ["Ta", 0.1302, 0.3767, 0.7335], ["O", 0.9741, 0.9669, 0.9631], ["O", 0.4996, 0.0252, 0.6302], ["Ta", 0.8188, 0.9729, 0.655], ["O", 0.2937, 0.8334, 0.6767], ["O", 0.3337, 0.5127, 0.7387], ["O", 0.3242, 0.1514, 0.6291], ["O", 0.6659, 0.8468, 0.8011], ["Sc", 0.4678, 0.6505, 0.9373], ["Ta", 0.0713, 0.8818, 0.776], ["Ta", 0.913, 0.4801, 0.7682], ["O", 0.1939, 0.358, 0.6318], ["Sc", 0.5515, 0.8046, 0.8368], ["O", 0.982, 0.4636, 0.9644], ["Ta", 0.7352, 0.1695, 0.8311], ["Ta", 0.2411, 0.7185, 0.8897], ["O", 0.4857, 0.0087, 0.965], ["O", 0.381, 0.7, 0.8076], ["O", 0.1801, 0.8422, 0.6299], ["O", 0.8653, 0.1211, 0.8071], ["O", 0.1886, 0.817, 0.7983], ["O", 0.3548, 0.1815, 0.9642]]}, "structure_after_r2scan": {"lattice_angstrom": [[9.228, 5.328, 0.0], [-9.228, 5.328, 0.0], [0.0, 0.0, 46.068]], "sites_fractional": [["Si", 0.0003, 0.5025, 0.5946], ["Si", 0.1678, 0.8339, 0.5941], ["Si", 0.999, 0.0034, 0.595], ["Si", 0.1696, 0.3367, 0.5966], ["Si", 0.33, 0.6641, 0.5953], ["Si", 0.3318, 0.1656, 0.5944], ["Si", 0.4965, 0.4995, 0.5962], ["Si", 0.6671, 0.8315, 0.5947], ["Si", 0.5006, 0.0032, 0.5947], ["Si", 0.6684, 0.3336, 0.5951], ["Si", 0.8308, 0.6631, 0.5953], ["Si", 0.831, 0.1645, 0.5945], ["C", 0.1667, 0.6676, 0.5808], ["C", 0.3334, 0.0002, 0.5807], ["C", 0.1665, 0.1684, 0.5819], ["C", 0.3331, 0.5009, 0.5811], ["C", 0.4994, 0.8334, 0.5829], ["C", 0.5003, 0.3338, 0.5825], ["C", 0.6649, 0.6647, 0.5818], ["C", 0.8319, 0.9993, 0.5808], ["C", 0.6668, 0.1674, 0.581], ["C", 0.8329, 0.4992, 0.5809], ["C", 0.9991, 0.8341, 0.5826], ["C", 0.9999, 0.3332, 0.5827], ["Si", 0.1667, 0.6667, 0.5401], ["Si", 0.3334, 0.9999, 0.54], ["Si", 0.1666, 0.1672, 0.5406], ["Si", 0.3332, 0.5001, 0.5405], ["Si", 0.4997, 0.8331, 0.5407], ["Si", 0.5001, 0.3336, 0.5408], ["Si", 0.6659, 0.6659, 0.5406], ["Si", 0.833, 0.9998, 0.5401], ["Si", 0.6667, 0.1669, 0.5401], ["Si", 0.8331, 0.4996, 0.5402], ["Si", 0.9997, 0.8334, 0.5407], ["Si", 0.0001, 0.3332, 0.5408], ["C", 0.1667, 0.5, 0.5267], ["C", 0.3333, 0.8333, 0.5267], ["C", 0.1667, 1.0, 0.5267], ["C", 0.3333, 0.3333, 0.5267], ["C", 0.5, 0.6667, 0.5267], ["C", 0.5, 0.1667, 0.5267], ["C", 0.6667, 0.5, 0.5267], ["C", 0.8333, 0.8333, 0.5267], ["C", 0.6667, 1.0, 0.5267], ["C", 0.8333, 0.3333, 0.5267], ["C", 0.0, 0.6667, 0.5267], ["C", 0.0, 0.1667, 0.5267], ["Si", 0.1667, 0.5, 0.4856], ["Si", 0.3333, 0.8333, 0.4856], ["Si", 0.1667, 1.0, 0.4856], ["Si", 0.3333, 0.3333, 0.4856], ["Si", 0.5, 0.6667, 0.4856], ["Si", 0.5, 0.1667, 0.4856], ["Si", 0.6667, 0.5, 0.4856], ["Si", 0.8333, 0.8333, 0.4856], ["Si", 0.6667, 1.0, 0.4856], ["Si", 0.8333, 0.3333, 0.4856], ["Si", 0.0, 0.6667, 0.4856], ["Si", 0.0, 0.1667, 0.4856], ["C", 0.1667, 0.6667, 0.4719], ["C", 0.3333, 0.0, 0.4719], ["C", 0.1667, 0.1667, 0.4719], ["C", 0.3333, 0.5, 0.4719], ["C", 0.5, 0.8333, 0.4719], ["C", 0.5, 0.3333, 0.4719], ["C", 0.6667, 0.6667, 0.4719], ["C", 0.8333, 0.0, 0.4719], ["C", 0.6667, 0.1667, 0.4719], ["C", 0.8333, 0.5, 0.4719], ["C", 0.0, 0.8333, 0.4719], ["C", 0.0, 0.3333, 0.4719], ["Si", 0.1667, 0.6667, 0.4309], ["Si", 0.3333, 0.0, 0.4309], ["Si", 0.1667, 0.1667, 0.4309], ["Si", 0.3333, 0.5, 0.4309], ["Si", 0.5, 0.8333, 0.4309], ["Si", 0.5, 0.3333, 0.4309], ["Si", 0.6667, 0.6667, 0.4309], ["Si", 0.8333, 0.0, 0.4309], ["Si", 0.6667, 0.1667, 0.4309], ["Si", 0.8333, 0.5, 0.4309], ["Si", 0.0, 0.8333, 0.4309], ["Si", 0.0, 0.3333, 0.4309], ["C", 1.0, 0.5, 0.4174], ["C", 0.1667, 0.8333, 0.4174], ["C", 0.0, 0.0, 0.4174], ["C", 0.1667, 0.3333, 0.4174], ["C", 0.3333, 0.6667, 0.4174], ["C", 0.3333, 0.1667, 0.4174], ["C", 0.5, 0.5, 0.4174], ["C", 0.6667, 0.8333, 0.4174], ["C", 0.5, 1.0, 0.4174], ["C", 0.6667, 0.3333, 0.4174], ["C", 0.8333, 0.6667, 0.4174], ["C", 0.8333, 0.1667, 0.4174], ["Si", 1.0, 0.5, 0.3762], ["Si", 0.1667, 0.8333, 0.3762], ["Si", 0.0, 0.0, 0.3762], ["Si", 0.1667, 0.3333, 0.3762], ["Si", 0.3333, 0.6667, 0.3762], ["Si", 0.3333, 0.1667, 0.3762], ["Si", 0.5, 0.5, 0.3762], ["Si", 0.6667, 0.8333, 0.3762], ["Si", 0.5, 1.0, 0.3762], ["Si", 0.6667, 0.3333, 0.3762], ["Si", 0.8333, 0.6667, 0.3762], ["Si", 0.8333, 0.1667, 0.3762], ["C", 0.1667, 0.6667, 0.3626], ["C", 0.3333, 0.0, 0.3626], ["C", 0.1667, 0.1667, 0.3626], ["C", 0.3333, 0.5, 0.3626], ["C", 0.5, 0.8333, 0.3626], ["C", 0.5, 0.3333, 0.3626], ["C", 0.6667, 0.6667, 0.3626], ["C", 0.8333, 0.0, 0.3626], ["C", 0.6667, 0.1667, 0.3626], ["C", 0.8333, 0.5, 0.3626], ["C", 0.0, 0.8333, 0.3626], ["C", 0.0, 0.3333, 0.3626], ["H", 0.1667, 0.6667, 0.3393], ["H", 0.3333, 0.0, 0.3393], ["H", 0.1667, 0.1667, 0.3393], ["H", 0.3333, 0.5, 0.3393], ["H", 0.5, 0.8333, 0.3393], ["H", 0.5, 0.3333, 0.3393], ["H", 0.6667, 0.6667, 0.3393], ["H", 0.8333, 0.0, 0.3393], ["H", 0.6667, 0.1667, 0.3393], ["H", 0.8333, 0.5, 0.3393], ["H", 0.0, 0.8333, 0.3393], ["H", 0.0, 0.3333, 0.3393], ["Si", 0.9975, 0.4936, 0.9992], ["Si", 0.1722, 0.836, 0.002], ["Si", 0.9963, 0.9929, 0.9986], ["Si", 0.1636, 0.3313, 0.999], ["Si", 0.3337, 0.6663, 0.9984], ["Si", 0.3363, 0.1693, 0.9997], ["Si", 0.5002, 0.5009, 0.0002], ["Si", 0.664, 0.832, 0.9988], ["Si", 0.4988, 0.0005, 0.0], ["Si", 0.666, 0.3372, 0.0], ["Si", 0.8429, 0.6672, 0.9998], ["Si", 0.8313, 0.1656, 0.0013], ["C", 0.1658, 0.664, 0.0125], ["C", 0.3358, 0.0035, 0.0145], ["C", 0.1652, 0.1643, 0.0116], ["C", 0.332, 0.4986, 0.0127], ["C", 0.4992, 0.8334, 0.0131], ["C", 0.4997, 0.3352, 0.014], ["C", 0.6707, 0.6673, 0.0121], ["C", 0.8318, 0.9979, 0.0129], ["C", 0.6655, 0.1684, 0.013], ["C", 0.8343, 0.4984, 0.0136], ["C", 0.0036, 0.8339, 0.0144], ["C", 0.9996, 0.3307, 0.0143], ["Si", 0.1663, 0.6656, 0.0541], ["Si", 0.3338, 0.0009, 0.055], ["Si", 0.1661, 0.166, 0.0538], ["Si", 0.3326, 0.4995, 0.0541], ["Si", 0.4997, 0.8333, 0.0542], ["Si", 0.4998, 0.3337, 0.0547], ["Si", 0.6677, 0.6668, 0.054], ["Si", 0.833, 0.9993, 0.0542], ["Si", 0.6662, 0.1671, 0.0545], ["Si", 0.8335, 0.4996, 0.0545], ["Si", 0.0005, 0.8336, 0.0549], ["Si", 0.0002, 0.3329, 0.0548], ["C", 0.1667, 0.5, 0.0682], ["C", 0.3333, 0.8333, 0.0682], ["C", 0.1667, 1.0, 0.0682], ["C", 0.3333, 0.3333, 0.0682], ["C", 0.5, 0.6667, 0.0682], ["C", 0.5, 0.1667, 0.0682], ["C", 0.6667, 0.5, 0.0682], ["C", 0.8333, 0.8333, 0.0682], ["C", 0.6667, 1.0, 0.0682], ["C", 0.8333, 0.3333, 0.0682], ["C", 0.0, 0.6667, 0.0682], ["C", 0.0, 0.1667, 0.0682], ["Si", 0.1667, 0.5, 0.1093], ["Si", 0.3333, 0.8333, 0.1093], ["Si", 0.1667, 1.0, 0.1093], ["Si", 0.3333, 0.3333, 0.1093], ["Si", 0.5, 0.6667, 0.1093], ["Si", 0.5, 0.1667, 0.1093], ["Si", 0.6667, 0.5, 0.1093], ["Si", 0.8333, 0.8333, 0.1093], ["Si", 0.6667, 1.0, 0.1093], ["Si", 0.8333, 0.3333, 0.1093], ["Si", 0.0, 0.6667, 0.1093], ["Si", 0.0, 0.1667, 0.1093], ["C", 0.1667, 0.6667, 0.123], ["C", 0.3333, 0.0, 0.123], ["C", 0.1667, 0.1667, 0.123], ["C", 0.3333, 0.5, 0.123], ["C", 0.5, 0.8333, 0.123], ["C", 0.5, 0.3333, 0.123], ["C", 0.6667, 0.6667, 0.123], ["C", 0.8333, 0.0, 0.123], ["C", 0.6667, 0.1667, 0.123], ["C", 0.8333, 0.5, 0.123], ["C", 0.0, 0.8333, 0.123], ["C", 0.0, 0.3333, 0.123], ["Si", 0.1667, 0.6667, 0.164], ["Si", 0.3333, 0.0, 0.164], ["Si", 0.1667, 0.1667, 0.164], ["Si", 0.3333, 0.5, 0.164], ["Si", 0.5, 0.8333, 0.164], ["Si", 0.5, 0.3333, 0.164], ["Si", 0.6667, 0.6667, 0.164], ["Si", 0.8333, 0.0, 0.164], ["Si", 0.6667, 0.1667, 0.164], ["Si", 0.8333, 0.5, 0.164], ["Si", 0.0, 0.8333, 0.164], ["Si", 0.0, 0.3333, 0.164], ["C", 1.0, 0.5, 0.1775], ["C", 0.1667, 0.8333, 0.1775], ["C", 0.0, 0.0, 0.1775], ["C", 0.1667, 0.3333, 0.1775], ["C", 0.3333, 0.6667, 0.1775], ["C", 0.3333, 0.1667, 0.1775], ["C", 0.5, 0.5, 0.1775], ["C", 0.6667, 0.8333, 0.1775], ["C", 0.5, 1.0, 0.1775], ["C", 0.6667, 0.3333, 0.1775], ["C", 0.8333, 0.6667, 0.1775], ["C", 0.8333, 0.1667, 0.1775], ["Si", 1.0, 0.5, 0.2186], ["Si", 0.1667, 0.8333, 0.2186], ["Si", 0.0, 0.0, 0.2186], ["Si", 0.1667, 0.3333, 0.2186], ["Si", 0.3333, 0.6667, 0.2186], ["Si", 0.3333, 0.1667, 0.2186], ["Si", 0.5, 0.5, 0.2186], ["Si", 0.6667, 0.8333, 0.2186], ["Si", 0.5, 1.0, 0.2186], ["Si", 0.6667, 0.3333, 0.2186], ["Si", 0.8333, 0.6667, 0.2186], ["Si", 0.8333, 0.1667, 0.2186], ["C", 0.1667, 0.6667, 0.2323], ["C", 0.3333, 0.0, 0.2323], ["C", 0.1667, 0.1667, 0.2323], ["C", 0.3333, 0.5, 0.2323], ["C", 0.5, 0.8333, 0.2323], ["C", 0.5, 0.3333, 0.2323], ["C", 0.6667, 0.6667, 0.2323], ["C", 0.8333, 0.0, 0.2323], ["C", 0.6667, 0.1667, 0.2323], ["C", 0.8333, 0.5, 0.2323], ["C", 0.0, 0.8333, 0.2323], ["C", 0.0, 0.3333, 0.2323], ["H", 0.1667, 0.6667, 0.2555], ["H", 0.3333, 0.0, 0.2555], ["H", 0.1667, 0.1667, 0.2555], ["H", 0.3333, 0.5, 0.2555], ["H", 0.5, 0.8333, 0.2555], ["H", 0.5, 0.3333, 0.2555], ["H", 0.6667, 0.6667, 0.2555], ["H", 0.8333, 0.0, 0.2555], ["H", 0.6667, 0.1667, 0.2555], ["H", 0.8333, 0.5, 0.2555], ["H", 0.0, 0.8333, 0.2555], ["H", 0.0, 0.3333, 0.2555], ["O", 0.1434, 0.325, 0.9628], ["O", 0.576, 0.626, 0.8593], ["O", 0.6823, 0.3307, 0.6312], ["O", 0.4949, 0.1056, 0.6811], ["Ta", 0.3668, 0.0302, 0.9361], ["O", 0.4806, 0.4953, 0.6316], ["O", 0.8196, 0.3013, 0.7978], ["O", 0.1009, 0.4657, 0.7947], ["Ta", 0.5374, 0.3782, 0.936], ["Ta", 0.1573, 0.6511, 0.6592], ["Ta", 0.0346, 0.7917, 0.9372], ["O", 0.681, 0.5211, 0.9142], ["O", 0.7473, 0.3314, 0.7491], ["Sc", 0.3547, 0.943, 0.7185], ["Ta", 0.6308, 0.16, 0.7729], ["O", 0.9775, 0.3074, 0.8458], ["O", 0.4718, 0.0741, 0.749], ["O", 0.2108, 0.0139, 0.6866], ["O", 0.9391, 0.1382, 0.9183], ["O", 0.8991, 0.8103, 0.9136], ["O", 0.9947, 0.6402, 0.6786], ["O", 0.7347, 0.0645, 0.7578], ["O", 0.1805, 0.9792, 0.9222], ["O", 0.1853, 0.5173, 0.6792], ["Ta", 0.3947, 0.4683, 0.8701], ["O", 0.33, 0.622, 0.8963], ["O", 0.6123, 0.0324, 0.8084], ["O", 0.1033, 0.5909, 0.8552], ["O", 0.0073, 0.5223, 0.63], ["O", 0.1929, 0.8553, 0.9662], ["O", 0.6546, 0.3544, 0.9645], ["O", 0.9673, 0.7988, 0.8097], ["Ta", 0.0616, 0.9236, 0.8411], ["O", 0.8706, 0.8725, 0.6839], ["O", 0.4005, 0.7911, 0.7292], ["O", 0.7229, 0.036, 0.6789], ["O", 0.812, 0.1441, 0.6304], ["O", 0.4987, 0.5005, 0.9638], ["O", 0.6519, 0.7621, 0.9083], ["Ta", 0.675, 0.164, 0.6599], ["O", 0.0457, 0.1462, 0.7101], ["O", 0.9688, 0.6235, 0.7669], ["Ta", 0.8004, 0.9381, 0.7719], ["Ta", 0.9129, 0.431, 0.8687], ["O", 0.1658, 0.889, 0.7385], ["O", 0.3716, 0.7816, 0.8486], ["O", 0.8825, 0.8481, 0.8606], ["O", 0.2957, 0.3504, 0.6897], ["O", 0.4175, 0.3187, 0.8551], ["O", 0.3117, 0.6508, 0.631], ["O", 0.8848, 0.6727, 0.9651], ["O", 0.1277, 0.2508, 0.7635], ["O", 0.1775, 0.8749, 0.8618], ["O", 0.7968, 0.3338, 0.6783], ["Ta", 0.9802, 0.2999, 0.9406], ["O", 0.148, 0.1287, 0.8383], ["O", 0.0919, 0.6919, 0.9121], ["O", 0.6813, 0.5223, 0.6846], ["Ta", 0.2434, 0.6292, 0.8177], ["O", 0.9859, 0.0134, 0.6305], ["Sc", 0.034, 0.9596, 0.714], ["Ta", 0.7563, 0.6858, 0.8844], ["O", 0.8291, 0.1652, 0.9652], ["O", 0.3254, 0.3267, 0.7991], ["O", 0.0354, 0.4107, 0.7348], ["O", 0.7187, 0.9886, 0.8556], ["O", 0.4019, 0.4307, 0.9113], ["O", 0.2636, 0.4656, 0.8428], ["Ta", 0.3613, 0.2052, 0.818], ["O", 0.8209, 0.6446, 0.6303], ["O", 0.6697, 0.7909, 0.7426], ["O", 0.8373, 0.5664, 0.87], ["O", 0.6798, 0.8326, 0.6309], ["O", 0.9627, 0.9203, 0.7584], ["Ta", 0.487, 0.6831, 0.7242], ["O", 0.3426, 0.6643, 0.9633], ["O", 0.7337, 0.2729, 0.8565], ["O", 0.4814, 0.649, 0.6842], ["Sc", 0.8191, 0.9348, 0.9338], ["O", 0.4858, 0.2028, 0.9153], ["Ta", 0.3197, 0.0085, 0.6566], ["O", 0.6547, 0.8258, 0.9632], ["Ta", 0.3368, 0.4783, 0.6606], ["O", 0.9448, 0.3905, 0.9061], ["O", 0.3819, 0.9021, 0.9081], ["O", 0.2259, 0.01, 0.8008], ["Sc", 0.1104, 0.2777, 0.8098], ["O", 0.5276, 0.2279, 0.8001], ["Ta", 0.8044, 0.5135, 0.6617], ["Ta", 0.158, 0.3303, 0.7281], ["O", 0.9758, 0.9607, 0.9635], ["O", 0.5034, 0.0236, 0.6305], ["Ta", 0.8248, 0.9618, 0.656], ["O", 0.3004, 0.8291, 0.6766], ["O", 0.3518, 0.5019, 0.7382], ["O", 0.3247, 0.147, 0.63], ["O", 0.7093, 0.8185, 0.8018], ["Sc", 0.4688, 0.6507, 0.9345], ["Ta", 0.0974, 0.8325, 0.7776], ["Ta", 0.9333, 0.4345, 0.7664], ["O", 0.1866, 0.3501, 0.6317], ["Sc", 0.5723, 0.8251, 0.8303], ["O", 0.9867, 0.4629, 0.9643], ["Ta", 0.785, 0.1508, 0.8328], ["Ta", 0.2568, 0.7442, 0.8839], ["O", 0.4883, 0.0089, 0.9645], ["O", 0.4158, 0.6753, 0.8021], ["O", 0.1853, 0.8379, 0.6302], ["O", 0.9071, 0.101, 0.8044], ["O", 0.2089, 0.7594, 0.7958], ["O", 0.3578, 0.1807, 0.9638]]}, "definitions": "The barrier for holes is the channel's valence edge less the insulator's, and that for electrons is the insulator's conduction edge less the channel's. By our own rule, the glass's valence edge passes over one filled level for every 20 anions, which in oxides usually puts it 0.2 to 0.7 eV under the highest, and with nitrogen can put it further. Its conduction edge passes over up to as many empty levels that are spread over fewer than ten atoms.", "run_times": ["r²SCAN and HSE06 on the channel's crystal (8 atoms): 8 s on 16 vCPUs (Intel Xeon).", "melt, quench and vibrations of the glass with PET-MAD, 6 runs (99 atoms): 1,970 to 3,091 s each on 4 vCPUs (AMD EPYC).", "r²SCAN relaxation of the glass in the DFT code, 6 runs (99 atoms): 125 to 1,124 s each on 16 vCPUs (AMD EPYC, Intel Xeon).", "levels of the glass in the DFT code, once with HSE06 and twice with dielectric-dependent PBE0, 6 runs (99 atoms): 198 to 1,037 s each on 16 vCPUs (AMD EPYC, Intel Xeon).", "melt and quench of the insulator on the channel with PET-MAD, 10 runs (279 atoms): 1,355 to 2,240 s each on 16 vCPUs (AMD EPYC).", "r²SCAN relaxation of the stack in the DFT code, 10 runs (375 atoms): 198 to 651 s each on 16 vCPUs (AMD EPYC, Intel Xeon)."]}